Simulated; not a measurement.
{"title": "Selective deposition: binding and first reactions of Et₂S [diethyl sulfide] on amorphous Si₃N₄ with 4.3 NH₂ and 4.3 NH per nm²", "series": [{"series": "Selective deposition: Et₂S [diethyl sulfide] on each surface", "what_changes": "the surface"}, {"series": "Selective deposition: each inhibitor on amorphous Si₃N₄ with 4.3 NH₂ and 4.3 NH per nm²", "what_changes": "the inhibitor"}], "method": {"slab": "The slab was cut from a glass that learned NEP potentials quenched from the melt, and that r²SCAN+rVV10 relaxed to zero stress. Its lower part is held, and the cut bonds there are capped with H. The learned PET-MAD-S 1.6 annealed both the glass and the slab's top, and r²SCAN+rVV10 then chose among several forms. For this record DFT relaxed all but the 39 held atoms of the slab's 105 (Si₃₁N₄₆H₂₈), in a periodic cell of 10.73 by 10.87 Å at 87° (1.16 nm²) that is 30 Å high.", "dft": "Plane-wave PAW DFT, with a cutoff of 510 eV (around which the plane waves fade out), the Γ point alone, Gaussian smearing of 0.01 eV and a dipole correction. Each gas is one molecule in a box, at the same cutoff. Structures were converged on r²SCAN+rVV10's own forces, to 0.03 eV/Å unless a doubt says otherwise, by our optimiser, in which a learned potential only chooses the next point. Each energy is then a single point with a search for lower electronic states, magnetic ones included. The values in HSE06-D3(BJ), optB88-vdW, rev-vdW-DF2 and ωB97M-V are such single points on r²SCAN+rVV10's structures, and not those methods' own minima or saddles.", "search_for_poses": "Poses of the whole molecule were proposed by the learned potential PET-MAD-S 1.6.0 and another learned potential, from 240 starts and by brief heating. DFT relaxed 6 of the lowest. The bound state is the lowest that stayed whole, of those and of the reactions' own starts, and a lower one may exist.", "search_for_reactions": "None of the sorts of reaction that we search suits this molecule and face, so only its binding was calculated. That doesn't show that it can't react.", "states": "All of these are r²SCAN+rVV10's, unless a key names another method. An atom's number is its place in the cell, and a bonded neighbour is any atom within about 1.3 times the sum of the covalent radii, which at a saddle can be a mere contact. An imaginary wavenumber is from DFT's curvature along a direction that the optimiser's model gave, so its size is a lower limit. A slab's gap and edges are those of the whole thin slab at its k-points, surface states and underside included, so they aren't the material's own. Where a molecule has no bound empty level, its LUMO is a state of its box. The dipole is the whole cell's, and is positive where its positive end is on top. Positions are those of the molecule and the atoms that hold it, with the vacuum along +z."}, "known_errors": ["This method's transition states missed our check against measurements: r²SCAN+rVV10 put 18 of 19, mostly of small molecules on silicon and metals, lower against the gas than experiments do, and was off by 0.38 eV on average (76% of their mean size, or 3.7 decades in a rate at 250 °C), and rev-vdW-DF2 by 0.30 eV (59%). A second check judged r²SCAN+rVV10's mean errors by pass marks that we fixed beforehand. Its measurements are mostly of small molecules, and its desorptions mostly of weakly bound ones, near 200 K. The 55 free-energy barriers to desorption from metals were 22% off, mostly too high, which passes, but is no better than guessing one value for all (rev-vdW-DF2 was 30% off, mostly too low, and misses). Without Au and Ag r²SCAN+rVV10's error is 32%, which would miss. The 31 on bare oxides and graphite were 18% off, which passes (rev-vdW-DF2 was 29% off, and misses). The 20 prefactors of desorption were 1.5 decades off, mostly too high, which only just passes, but is no better than guessing one value for all. The 16 free-energy barriers to a first reaction on metals were 26% off, mostly too low, which misses (rev-vdW-DF2 was 26% off, mostly too low, and misses). The 14 free-energy barriers to a layer's decomposition on metals were 51% off, mostly too high, which misses, and is no better than guessing one value for all (rev-vdW-DF2 was 50% off, and misses). The worst was four times too high, in a perfect layer that left its fragments no free site, and 3 more layers gave no value. The 10 chances that a precursor reacts at a collision were 4.2 decades off, too high in 8, which misses, and is no better than guessing one value for all (rev-vdW-DF2 was 4.0 decades off, too high in 8, and misses). About half of those references are our estimates from the dose that saturates a face, whereas the calculation is for its best site. The 12 chances that H₂ or CH₄ reacts at a collision with a metal were 1.6 decades off, too high in 12, which passes (rev-vdW-DF2 was 1.0 decades off, too high in 10, and passes). The 43 full layers' densities were 27% off, which misses. On metals the outcome was right for 42 of 43 molecules that react on heating, and 18 of 27 that leave whole, which misses. Another 5 of its slowest cases hadn't ended. No rate was checked for a precursor of Mo, Ru or Hf, on a native oxide, or for any precursor on a layer.", "In r²SCAN+rVV10, 39 bound states moved by 0.02 eV on average (1% of the binding), and by 0.2 eV at most. The tops of 34 fastest reactions moved by 0.11 eV (11% of the barrier): four were lower by 0.1 to 0.5 eV, and three were higher, the worst by 0.8 and 1.2 eV. Once a slower reaction's top fell by 0.5 eV, which made it the fastest. Both searches share their potentials and their rules for sites, so they can miss the same path.", "Outside the rates, energies are electronic ones, extrapolated to no smearing, with no zero-point, thermal or entropy terms and no spin–orbit coupling. They hold for this slab and coverage, and the slab's size wasn't varied for this case.", "The face is one ideal slab, without steps, defects or impurities other than any that its description names, and it carries one such molecule in each cell.", "These are calculated steps on ideal slabs, and no forecast of whether or where a film grows, even where the methods agree. A rule that we built on such steps called 22 of 50 published cases of selective deposition rightly (44%), where always saying “no selectivity” gets 25.", "The Si₃N₄ slab isn't in its lowest form. The values here count from the slab as it was prepared, unless they say otherwise."], "doubts": ["This is one patch of 1.2 nm² of one glass, whose sites differ from each other and from other patches'. Its top has tetrahedra that share an edge, which may be unusually reactive."], "binding": {"value": {"quantity": "adsorption energy, which is negative where it binds. With its sign turned it's the barrier to desorption, if none lies in the way of adsorption", "eV": {"r²SCAN+rVV10": -0.66, "HSE06-D3(BJ)": -0.75, "optB88-vdW": -0.77, "rev-vdW-DF2": -0.59, "ωB97M-V": -0.71}, "agreement": "The slab's 5 methods with dispersion agree on the sign, and span 0.18 eV, or 27% of r²SCAN+rVV10's value."}, "relaxed_poses_above_the_lowest_in_r²SCAN+rVV10_eV": "0.00, 0.02, 0.05, 0.08, 0.13, 0.14. These are the relaxations' own energies, before any search for a lower magnetic state.", "held_by": "1 hydrogen bond between its S and the face's H", "shortest_distances_Å": {"its S to the face's H": 2.45}, "states": {"the surface alone": {"bonded_neighbours_Å": {"N57": "Si52 1.75, Si42 1.76, Si69 1.78", "H101": "N100 1.01"}, "bader_charges_e": {"N57": -2.38, "H101": 0.38}, "gap_eV": {"r²SCAN+rVV10": 3.77, "HSE06-D3(BJ)": 4.4}, "band_edges_from_the_vacuum_eV": {"r²SCAN+rVV10": {"highest_filled": -4.53, "lowest_empty": -0.76}, "HSE06-D3(BJ)": {"highest_filled": -5.15, "lowest_empty": -0.75}}, "dipole_e_Å": 0.48}, "the free molecule": {"bonded_neighbours_Å": {"S108": "C107 1.81, C109 1.81", "H116": "C109 1.09"}, "bader_charges_e": {"S108": -0.04, "H116": 0.01}, "homo_lumo_gap_eV": {"r²SCAN+rVV10": 5.05, "HSE06-D3(BJ)": 5.33}}, "the bound molecule": {"bonded_neighbours_Å": {"N57": "Si52 1.75, Si42 1.76, Si69 1.78", "H101": "N100 1.02", "S108": "C109 1.81, C107 1.82", "H116": "C109 1.09"}, "bader_charges_e": {"N57": -2.38, "H101": 0.4, "S108": -0.05, "H116": 0.07, "sum over the atoms from the gas": 0.01}, "gap_eV": {"r²SCAN+rVV10": 3.77, "HSE06-D3(BJ)": 4.35}, "dipole_e_Å": 0.57}}, "vibrations": {"method": "r²SCAN+rVV10, harmonic, with imaginary wavenumbers written as negative", "moving_atoms": "C4H10S", "zero_point_energy_less_the_reactants_eV": 0.02, "wavenumbers_per_cm": [3105, 3096, 3093, 3087, 3078, 3059, 3017, 3016, 3012, 3009, 1495, 1493, 1488, 1486, 1477, 1445, 1400, 1388, 1314, 1290, 1271, 1257, 1096, 1065, 1044, 1029, 993, 982, 787, 758, 693, 658, 387, 303, 287, 264, 196, 120, 114, 91, 76, 57, 50, 45, 39]}, "positions_Å": "Si42 1.97 7.07 11.10; Si52 4.71 7.94 11.61; N57 3.04 7.99 12.14; Si69 2.14 9.37 12.83; N100 7.06 7.67 14.04; H101 6.43 6.90 14.29; C106 7.06 4.87 16.79; C107 5.90 5.85 16.83; S108 4.77 5.53 15.45; C109 3.75 7.03 15.47; C110 2.78 7.10 16.64; H111 7.72 5.03 17.65; H112 7.65 5.00 15.88; H113 6.71 3.84 16.82; H114 5.36 5.76 17.77; H115 6.26 6.89 16.74; H116 3.23 7.00 14.52; H117 4.42 7.89 15.45; H118 3.29 7.08 17.60; H119 2.21 8.04 16.59; H120 2.08 6.26 16.61"}, "rates": {"about": "Rates are by transition-state theory, from each named method's energies on r²SCAN+rVV10's structures, with a value for each temperature. The spread is the range of the methods' logarithms. rev-vdW-DF2 and optB88-vdW are close kin, so their agreement shows little. Gases are ideal, with their translation, rigid rotation, symmetry number and spin. Calculated vibrations are r²SCAN+rVV10's harmonic ones, of the whole molecule and of the surface's light atoms that it engages. A small imaginary one counts as real, and any under 50 cm⁻¹ is raised to that. Every site is taken to cover 0.2 nm², to match the calculated one, to ignore its neighbours and to trap each molecule that strikes it while it's empty. Desorption follows from that by detailed balance. “At once” marks a constant over kT/h, about 10¹³ s⁻¹, where this theory fails and no spread is given. Tunnelling, other conformers and a weakly bound molecule's free gliding are left out, so the spread isn't the whole error. These are single steps on an ideal face, and not rates of growth.", "celsius": [150, 250, 350, 450], "gas_pressure_Pa": 10, "log10_collisions_with_a_site_per_second": [4.4, 4.4, 4.3, 4.3], "the_whole_molecule": {"vibrations": "calculated", "entropy_of_adsorption_J_per_mol_K_at_250_C_and_1_bar": -155, "desorption": {"log10_prefactor_per_second_at_250_C": 16.3, "arrhenius_activation_energy_eV_at_250_C": {"r²SCAN+rVV10": 0.55, "rev-vdW-DF2": 0.48, "optB88-vdW": 0.65, "HSE06-D3(BJ)": 0.64, "ωB97M-V": 0.6}, "log10_rate_constant_per_second": {"r²SCAN+rVV10": [9.7, 10.9, 11.8, 12.4], "rev-vdW-DF2": [10.5, 11.6, 12.4, 12.9], "optB88-vdW": [8.4, 10.0, 11.0, 11.6], "HSE06-D3(BJ)": [8.7, 10.1, 11.1, 11.8], "ωB97M-V": [9.1, 10.5, 11.4, 12.0], "spread": [2.1, 1.6, 1.4, 1.3]}}, "log10_share_of_sites_taken_if_it_did_not_react": {"r²SCAN+rVV10": [-5.2, -6.6, -7.4, -8.0], "rev-vdW-DF2": [-6.1, -7.2, -8.0, -8.5], "optB88-vdW": [-4.0, -5.6, -6.6, -7.3], "HSE06-D3(BJ)": [-4.2, -5.7, -6.8, -7.5], "ωB97M-V": [-4.7, -6.1, -7.1, -7.7], "spread": [2.1, 1.6, 1.4, 1.2]}}}, "run_times": ["placing of the adsorbate's starts, by geometry alone: 5 s on 4 vCPUs (AMD EPYC).", "relaxations with a learned potential, and not DFT, 2 runs (120 atoms): 2 to 29 s each on one shared H100.", "anneals by molecular dynamics, and relaxations with a learned potential, and not DFT (120 atoms): 11 s on one shared H100.", "search for poses with the learned potential PET-MAD-S 1.6.0 and D3 (120 atoms): 2,087 s on 16 vCPUs (AMD EPYC).", "r²SCAN+rVV10 relaxation, with the learned potential PET-MAD choosing the steps, 8 runs (105 to 120 atoms): 33 to 59 s each on 16 vCPUs (AMD EPYC).", "r²SCAN+rVV10 single point, with a search for lower electronic states, 3 runs (105 to 120 atoms): 37 to 92 s each on 16 vCPUs (AMD EPYC).", "r²SCAN+rVV10 relaxation of a molecule in the DFT code, with the learned potential PET-MAD choosing the steps (15 atoms): 19 s on 8 vCPUs (AMD EPYC).", "r²SCAN+rVV10 single point of a molecule in the DFT code, with a search for lower electronic states (15 atoms): 21 s on 8 vCPUs (AMD EPYC).", "r²SCAN+rVV10 force constants by finite differences in the DFT code, 2 runs (120 atoms): 455 to 575 s each on 16 vCPUs (AMD EPYC).", "r²SCAN+rVV10 force constants by finite differences in the DFT code (15 atoms): 501 s on 8 vCPUs (AMD EPYC).", "rev-vdW-DF2 single point, with a search for lower electronic states, 2 runs (105 to 120 atoms): 24 to 59 s each on 16 vCPUs (AMD EPYC).", "optB88-vdW single point, with a search for lower electronic states, 2 runs (105 to 120 atoms): 27 to 43 s each on 16 vCPUs (AMD EPYC).", "HSE06-D3(BJ) single point, with a search for lower electronic states, 2 runs (105 to 120 atoms): 12 to 16 s each on one H200.", "ωB97M-V single point, with a search for lower electronic states, 2 runs (105 to 120 atoms): 25 to 26 s each on one H200.", "rev-vdW-DF2 single point of a molecule in the DFT code, with a search for lower electronic states (15 atoms): 21 s on 8 vCPUs (AMD EPYC).", "optB88-vdW single point of a molecule in the DFT code, with a search for lower electronic states (15 atoms): 21 s on 8 vCPUs (AMD EPYC).", "HSE06-D3(BJ) single point of a molecule in the DFT code, with a search for lower electronic states (15 atoms): 34 s on 8 vCPUs (AMD EPYC).", "ωB97M-V single point of a molecule in the DFT code, with a search for lower electronic states (15 atoms): 109 s on 8 vCPUs (AMD EPYC)."]}